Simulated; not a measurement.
{"reaction": "Ag(hfac)(py) → Ag(hfac) + pyridine", "what": "Loss of py from (hexafluoroacetylacetonato)(pyridine)silver as a neutral molecule, in the gas", "ligands": {"hfac": "hexafluoroacetylacetonato", "py": "pyridine"}, "about": "Each species is calculated as one uncharged molecule in vacuum, in its lowest form found, whatever its form in a real solid, liquid or vapour. Molecules are chosen to fill series, and some have never been made.", "series": ["Loss of L from Ag(hfac)L as a neutral molecule, in the gas"], "method": {"program": "The DFT code, in Gaussian basis sets, with all electrons and scalar relativity (X2C).", "structures": "Shapes, conformers and spins were searched with the learned potential OrbMol-v2. The lowest few of each spin were then relaxed in PBE0-D3(BJ), which also gave the harmonic vibrations. That used x2c-TZVPPall on C and H, and the energies' basis on other atoms.", "energies": "Single points on those structures, each with a search for lower electronic states, in x2c-TZVPPall (quadruple zeta from K on) with added diffuse functions, and with no counterpoise correction. Open shells are unrestricted, and so is a singlet where that lowers it. Each species has the spin that is lowest in ωB97M-V, which is the main method. ωB97M(2) is a double hybrid. Its second-order term can fail badly for a partly filled d shell, above all in the first row.", "CCSD(T)": "On restricted Hartree–Fock orbitals, in x2c-TZVPPall, plus MP2's change on going to x2c-QZVPPall with added diffuse functions. Hf to Hg instead have cc-pwCVTZ-PP and cc-pwCVQZ-PP, with core potentials. The valence is correlated, with any shells just under it, and the rest is frozen. It isn't extrapolated to a complete basis.", "thermal_terms": "An ideal gas at 1 bar, of rigid rotors with PBE0-D3(BJ)'s unscaled harmonic vibrations. The entropy of modes under about 100 cm⁻¹ is damped by Grimme's formula. Only one conformer counts, so entropies and free energies of floppy molecules are rough. All the methods share these terms, and the spin–orbit shift.", "charges_and_bond_orders": "Intrinsic charges and spin populations come from the DFT code's own form of intrinsic atomic orbitals, and bond orders are Wiberg–Mayer indices in similar orbitals.", "spin_orbit_coupling": "Its shift is that of self-consistent two-component PBE0, in a triple-zeta basis with spin–orbit core potentials on heavy atoms. A light degenerate radical has its first-order lowering instead, and a free F, Cl or Br atom has its hydride's shift plus that lowering (an atom's from the DFT code's built-in PBE atom)."}, "check_against_measurements": "This reaction counts as unchecked, as the check had too few cases like it. On 25 measured binding enthalpies of neutral ligands (mostly CO on transition metals, and amines and ethers on group 13), ωB97M-V is off by a mean of 13 kJ/mol (12%), and misses the marks that were set beforehand.", "check_of_the_search": "Of 139 random reactions that were searched again, with 2.5 times the effort and other random starts, 0 of 263 species and 2 of 32 saddles came out over 4 kJ/mol lower. The largest fall in a barrier was 41 kJ/mol (13%). The reaction enthalpies moved by a mean of 0.1 kJ/mol (0.04%). That leaves out 1 whose repeat hadn't ended.", "products_less_reactants": {"enthalpy_at_298_K_kJ_per_mol": {"ωB97M-V": 111.1, "PBE0-D3(BJ)": 118.3, "r²SCAN-D4": 130.1, "ωB97M(2)": 122.3, "CCSD(T)": 123.4}, "agreement": "The 5 values agree on its sign. They span 19 kJ/mol, or 17% of ωB97M-V's.", "its_parts_kJ_per_mol": {"ωB97M-V electronic energy": 117.8, "spin–orbit shift": 0.4, "PBE0-D3(BJ) zero-point energy": -4.8, "heating to 298 K": -2.3}, "PBE0-D3(BJ)_entropy_at_298_K_J_per_mol_K": 160, "ωB97M-V_Gibbs_energy_at_1_bar_kJ_per_mol": {"298 K": 63, "500 K": 28, "700 K": -8}, "D3(BJ)_dispersion's_part_of_PBE0's_value_kJ_per_mol": 11.4}, "the_broken_bond_in_PBE0-D3(BJ)": {"ligand": "py", "distances_Å": {"Ag–N": 2.142}, "bond_order": 0.32, "relaxed_force_constant_N_per_m": 112, "ligand's_intrinsic_charge_e": 0.16, "ligand's_Bader_charge_e": 0.16, "electronic_energy_to_part_the_unrelaxed_fragments_kJ_per_mol": 137, "their_relaxation_afterwards_kJ_per_mol": {"the rest": -10, "the ligand": -1}}, "ceilings_on_the_rate": {"method": "A rough ceiling, as no path was searched: the equilibrium constant, times the rate at which the two products would rejoin if every collision of hard spheres 5 Å across did so, and at most kT/h. A barrier to rejoining, a change of spin or the need to line up makes the real rate lower, perhaps by powers of ten. It's the forward rate alone, in the high-pressure limit, so a small molecule at a reactor's pressure can be far slower, and a surface far faster. The rates aren't checked against measurements, and an error of 10 kJ/mol changes one 8-fold at 300 °C. The methods share their entropies, whose error can be tenfold too, and isn't in the spread.", "200 °C": {"log10_of_the_rate_per_s": {"ωB97M-V": 6.1, "PBE0-D3(BJ)": 5.3, "r²SCAN-D4": 4.0, "ωB97M(2)": 4.9, "CCSD(T)": 4.7}, "spread_across_methods_in_powers_of_ten": 2.1, "in_ωB97M-V": {"set_by": "the products' parting", "ΔH_kJ_per_mol": 108, "log10_of_the_prefactor_of_exp(−ΔH/RT)_per_s": 18.1}}, "300 °C": {"log10_of_the_rate_per_s": {"ωB97M-V": 8.3, "PBE0-D3(BJ)": 7.6, "r²SCAN-D4": 6.6, "ωB97M(2)": 7.3, "CCSD(T)": 7.2}, "spread_across_methods_in_powers_of_ten": 1.7, "in_ωB97M-V": {"set_by": "the products' parting", "ΔH_kJ_per_mol": 107, "log10_of_the_prefactor_of_exp(−ΔH/RT)_per_s": 18.0}}, "400 °C": {"log10_of_the_rate_per_s": {"ωB97M-V": 9.8, "PBE0-D3(BJ)": 9.3, "r²SCAN-D4": 8.4, "ωB97M(2)": 9.0, "CCSD(T)": 8.9}, "spread_across_methods_in_powers_of_ten": 1.5, "in_ωB97M-V": {"set_by": "the products' parting", "ΔH_kJ_per_mol": 105, "log10_of_the_prefactor_of_exp(−ΔH/RT)_per_s": 18.0}}}, "species": [{"species": "Ag(hfac)(py)", "name": "(hexafluoroacetylacetonato)(pyridine)silver", "formula": "C10H6AgF6NO2", "spin": "singlet", "starts_relaxed": {"by the learned potential": 48, "by DFT, until clearly higher": 4}, "in_PBE0-D3(BJ)": {"bonds_to_the_centre": [{"ligand": "hfac", "count": 1, "binds": "by 2 of its 2 possible donor atoms", "distances_Å": {"Ag–O": [2.119, 2.426]}, "sum_of_those_bonds'_orders": 0.35, "ligand's_intrinsic_charge_e": -0.81}, {"ligand": "py", "count": 1, "distances_Å": {"Ag–N": 2.142}, "bond_order": 0.32, "relaxed_force_constant_N_per_m": 112, "ligand's_intrinsic_charge_e": 0.16}], "angles_degrees": {"N–Ag–O": [99, 177], "O–Ag–O": [84]}, "centre's_charge_e": {"intrinsic": 0.66, "Bader": 0.64}, "dipole_moment_D": 10.02, "highest_filled_level_eV": -6.73, "orbital_gap_eV": 4.55, "zero_point_energy_kJ_per_mol": 413.4, "entropy_at_298_K_J_per_mol_K": 611, "strongest_harmonic_infrared_bands_[cm⁻¹,km/mol]": [[1182, 499], [1228, 461], [1283, 341], [1590, 495], [1726, 522]], "atoms_Å": "Ag 0.000 0.000 0.000; F 2.803 -1.331 4.029; C 3.275 -0.297 3.325; F 4.604 -0.425 3.268; F 3.010 0.817 4.015; C 2.586 -0.240 1.941; O 1.360 -0.104 2.007; C 3.418 -0.351 0.813; C 2.993 -0.329 -0.510; C 4.079 -0.466 -1.598; F 5.316 -0.596 -1.111; F 4.071 0.608 -2.392; F 3.833 -1.537 -2.359; O 1.851 -0.215 -1.008; H 4.475 -0.463 0.987; C -1.905 0.251 2.261; C -3.061 0.386 3.007; C -4.275 0.492 2.350; C -4.289 0.459 0.966; C -3.091 0.322 0.291; N -1.920 0.220 0.924; H -0.931 0.163 2.729; H -3.000 0.406 4.087; H -5.197 0.598 2.908; H -5.213 0.538 0.408; H -3.059 0.292 -0.790"}}, {"species": "Ag(hfac)", "name": "(hexafluoroacetylacetonato)silver", "formula": "C5HAgF6O2", "spin": "singlet", "spins_tried": ["singlet", "triplet"], "starts_relaxed": {"by the learned potential": 30, "by DFT, until clearly higher": 5}, "in_PBE0-D3(BJ)": {"bonds_to_the_centre": [{"ligand": "hfac", "count": 1, "binds": "by 2 of its 2 possible donor atoms", "distances_Å": {"Ag–O": [2.201, 2.201]}, "sum_of_those_bonds'_orders": 0.43, "ligand's_intrinsic_charge_e": -0.78}], "angles_degrees": {"O–Ag–O": [90]}, "centre's_charge_e": {"intrinsic": 0.79, "Bader": 0.75}, "dipole_moment_D": 4.75, "highest_filled_level_eV": -7.44, "orbital_gap_eV": 4.45, "zero_point_energy_kJ_per_mol": 174.4, "entropy_at_298_K_J_per_mol_K": 490, "strongest_harmonic_infrared_bands_[cm⁻¹,km/mol]": [[1191, 674], [1233, 418], [1286, 344], [1548, 425], [1709, 413]], "atoms_Å": "Ag 0.000 0.000 0.000; F 0.811 1.097 5.278; C 1.409 0.657 4.170; F 1.887 -0.562 4.426; F 2.444 1.461 3.922; C 0.475 0.608 2.939; O 1.060 0.189 1.920; C -0.845 1.024 3.128; C -1.854 1.063 2.161; C -3.243 1.563 2.616; F -4.158 0.613 2.410; F -3.295 1.901 3.906; F -3.596 2.635 1.904; O -1.836 0.755 0.952; H -1.114 1.347 4.119"}}, {"species": "pyridine", "name": "pyridine", "formula": "C5H5N", "smiles": "c1ccncc1", "spin": "singlet"}], "run_times": ["search over shapes, conformers and spins, with the learned potential OrbMol-v2, 3 runs (11 to 26 atoms): 12 to 259 s each on 4 vCPUs (AMD EPYC).", "PBE0-D3(BJ) relaxations and vibrations, in the DFT code (26 atoms): 930 s on 16 vCPUs (AMD EPYC).", "single points in four functionals, with PBE0's charges and bond orders, in the DFT code (26 atoms): 207 s on 16 vCPUs (AMD EPYC).", "PBE0-D3(BJ) relaxations and vibrations, in the DFT code (15 atoms): 1,056 s on 8 vCPUs (AMD EPYC).", "single points in four functionals, with PBE0's charges and bond orders, in the DFT code (15 atoms): 303 s on 8 vCPUs (AMD EPYC).", "PBE0-D3(BJ) relaxations and vibrations, in the DFT code (11 atoms): 23 s on 4 vCPUs (AMD EPYC).", "single points in four functionals, with PBE0's charges and bond orders, in the DFT code (11 atoms): 44 s on 4 vCPUs (AMD EPYC).", "PBE0 single points without and with spin–orbit coupling, in the DFT code (26 atoms): 36 s on 16 vCPUs (AMD EPYC).", "CCSD(T) in a triple-zeta basis, and MP2 in a quadruple-zeta one, in the DFT code, 2 runs (15 to 26 atoms): 37 to 105 s each on one H200.", "PBE0 single points without and with spin–orbit coupling, in the DFT code (15 atoms): 24 s on 8 vCPUs (AMD EPYC).", "PBE0 single points without and with spin–orbit coupling, in the DFT code (11 atoms): 5 s on 4 vCPUs (AMD EPYC).", "CCSD(T) in a triple-zeta basis, and MP2 in a quadruple-zeta one, in the DFT code (11 atoms): 17 s on 16 vCPUs (AMD EPYC).", "PBE0-D3(BJ) single points of the two unrelaxed fragments, in the DFT code (15 atoms): 34 s on 8 vCPUs (AMD EPYC)."]}